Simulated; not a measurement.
{"formula": "C12H10ClN3O4", "space_group": "P-1", "property": "relaxed structure and formation energy", "method": {"name": "r²SCAN+rVV10", "program": "dft", "known_error": "On molecular and organic crystals with hydrogen in our tests, none with a Hubbard U, it put 14 formation energies 0.1 eV per atom below their measured enthalpies, and made volumes 5% too small, on average. Its competing phases and elements may have used any of our builds. Put on one zero, their energies agreed within 0.13 meV per atom in nine of ten, but about one magnetic run in fifty ended in another state."}, "notes": ["The hull is built from a list of measured and predicted phases of these elements, in the same method. Most of those were relaxed by a learned potential and then loosely by DFT, which in a few left the potential's cell as it was.", "The formation energy leaves out zero-point energy, which matters with so much hydrogen, and in our tests those of compounds rich in N–H bonds lay 0.06 to 0.19 eV per atom below their measured enthalpies.", "The cohesive energy is relative to free atoms, and not to free molecules.", "An organic compound can lie far above the hull and still keep, since its bonds change only over high barriers.", "The groups are judged by their atoms' distances, and leave out bonds to metals.", "A label such as C1 counts that element's sites, in the structure's order.", "The formation energy is relative to graphite, H₂ molecules, O₂ molecules, N₂ molecules and Cl₂ molecules.", "Our list of phases has no other structure of this formula, so none was compared.", "In a crystal of molecules, the gap in r²SCAN+rVV10 was typically 35 to 45% narrower than by G₀W₀ in our tests."], "structure": {"cell": {"a": 7.382, "b": 7.482, "c": 12.423, "alpha": 81.91, "beta": 87.57, "gamma": 59.63}, "sites": [["C", "2i", 0.086, 0.2224, 0.4662], ["C", "2i", 0.107, 0.209, 0.578], ["C", "2i", 0.1663, 0.1927, 0.0916], ["C", "2i", 0.2042, 0.2202, 0.9815], ["C", "2i", 0.181, 1.0084, 0.1418], ["C", "2i", 0.2261, 0.256, 0.4012], ["C", "2i", 0.2623, 0.2339, 0.6217], ["C", "2i", 0.2716, 0.2439, 0.7408], ["C", "2i", 0.2551, 0.0605, 0.9189], ["C", "2i", 0.2388, 0.8498, 0.0784], ["C", "2i", 0.2754, 0.8716, 0.9686], ["C", "2i", 0.3955, 0.2641, 0.5479], ["H", "2i", -0.0021, 0.8174, 0.3674], ["H", "2i", 0.0362, 0.7922, 0.57], ["H", "2i", 0.1236, 0.3201, 0.1378], ["H", "2i", 0.1931, 0.3647, 0.9445], ["H", "2i", 0.1483, 0.987, 0.2267], ["H", "2i", 0.2168, 0.2704, 0.3132], ["H", "2i", 0.2989, 0.6245, 0.7256], ["H", "2i", 0.2899, 0.9588, 0.7697], ["H", "2i", 0.3161, 0.7452, 0.9223], ["H", "2i", 0.4138, 0.7216, 0.6523], ["O", "2i", 0.2658, 0.3948, 0.7732], ["O", "2i", 0.1977, 0.6416, 0.2219], ["O", "2i", 0.2982, 0.7548, 0.7026], ["O", "2i", 0.3189, 0.5108, 0.0729], ["N", "2i", 0.2791, 0.0793, 0.8062], ["N", "2i", 0.2535, 0.654, 0.1277], ["N", "2i", 0.381, 0.2731, 0.4416], ["Cl", "2i", 0.4007, 0.7139, 0.4044]], "relaxed_in": "r²SCAN+rVV10", "before_relaxation": {"source": "a measured one from the Crystallography Open Database", "space_group": "P-1", "cell": {"a": 7.561, "b": 7.652, "c": 12.677, "alpha": 81.18, "beta": 84.37, "gamma": 61.17}, "sites": [["C", "2i", 0.0853, 0.2292, 0.4683], ["C", "2i", 0.0934, 0.2215, 0.5774], ["C", "2i", 0.1907, 0.1725, 0.0878], ["C", "2i", 0.209, 0.2107, 0.9778], ["C", "2i", 0.2096, 0.9906, 0.1362], ["C", "2i", 0.2316, 0.2545, 0.4046], ["C", "2i", 0.2435, 0.2419, 0.6198], ["C", "2i", 0.2453, 0.2537, 0.7371], ["C", "2i", 0.2457, 0.0631, 0.9139], ["C", "2i", 0.2491, 0.8462, 0.0712], ["C", "2i", 0.2681, 0.8775, 0.9614], ["C", "2i", 0.3844, 0.2642, 0.5472], ["H", "2i", 0.0043, 0.7978, 0.3765], ["H", "2i", 0.0181, 0.7826, 0.5619], ["H", "2i", 0.1645, 0.2743, 0.1307], ["H", "2i", 0.1965, 0.3368, 0.9462], ["H", "2i", 0.196, 0.9655, 0.2116], ["H", "2i", 0.2252, 0.262, 0.3295], ["H", "2i", 0.2596, 0.6615, 0.7265], ["H", "2i", 0.2743, 0.9898, 0.769], ["H", "2i", 0.2958, 0.7743, 0.9191], ["H", "2i", 0.383, 0.7389, 0.6572], ["O", "2i", 0.2316, 0.4034, 0.7685], ["O", "2i", 0.2362, 0.6278, 0.2161], ["O", "2i", 0.2818, 0.7597, 0.7038], ["O", "2i", 0.3065, 0.5237, 0.0616], ["N", "2i", 0.2574, 0.0909, 0.8012], ["N", "2i", 0.2669, 0.6521, 0.1197], ["N", "2i", 0.3821, 0.269, 0.4427], ["Cl", "2i", 0.4175, 0.7177, 0.4065]]}}, "values": {"formation_energy_eV_per_atom": -0.21, "energy_above_hull_meV_per_atom": 347, "cohesive_energy_eV_per_atom": 4.98, "band_gap_eV": 2.22, "gap_is_direct": false, "least_direct_gap_eV": 2.24, "density_g_per_cm3": 1.68, "volume_Å3_per_atom": 9.76, "magnetic_order": "none", "covalent_groups_of_non_metals_per_formula_unit": {"C12H8ClN3O3": 1, "H2O": 1}, "dimensions_of_bonding": 0, "is_polar": false, "nearest_neighbours_Å": {"H–O": 0.97, "H–N": 1.03, "C–H": 1.08, "O–N": 1.22, "C–O": 1.23, "C–N": 1.32, "C–C": 1.38, "C–Cl": 1.73}, "neighbours": {"C1, C2, C3, C4, C5 and C11": "1 H at 1.08 to 1.09 Å and 2 C at 1.38 to 1.40 Å (C–C–C 117 to 121°)", "C6": "1 H at 1.08 Å, 1 N at 1.34 Å and 1 C at 1.39 Å (N–C–C 123°)", "C7": "3 C (1 at 1.39, 1 at 1.40 and 1 at 1.50 Å)", "C8": "1 O at 1.23 Å, 1 N at 1.35 Å and 1 C at 1.50 Å", "C9 and C10": "2 C at 1.38 to 1.40 Å and 1 N at 1.40 to 1.46 Å", "C12": "1 N at 1.32 Å, 1 C at 1.40 Å (N–C–C 124°) and 1 Cl at 1.73 Å", "H1, H2, H3, H4, H5, H6 and H9": "1 C at 1.08 to 1.09 Å", "H7": "1 O at 0.97 Å, facing 1 O at 1.87 Å (O–H···O 173°)", "H8": "1 N at 1.03 Å, facing 1 O at 1.81 Å (N–H···O 178°)", "H10": "1 O at 0.98 Å, facing 1 N at 1.89 Å (O–H···N 166°)", "O1": "1 C at 1.23 Å", "O2 and O4": "1 N at 1.22 to 1.23 Å", "O3": "2 H at 0.97 and 0.98 Å (106° apart)", "N1": "1 H at 1.03 Å and 2 C at 1.35 and 1.40 Å (C–N–C 127°)", "N2": "2 O at 1.22 and 1.23 Å (123° apart) and 1 C at 1.46 Å", "N3": "2 C at 1.32 and 1.34 Å (118° apart)", "Cl": "1 C at 1.73 Å"}, "lowest_mixture_of_other_formulas": [{"formula": "NH4HCO3", "space_group": "Pccn", "share_of_atoms": 0.333, "formation_energy_eV_per_atom": -0.965, "structure_is_from": "the Materials Project"}, {"formula": "C", "share_of_atoms": 0.333}, {"formula": "NH4Cl", "space_group": "P-43m", "share_of_atoms": 0.2, "formation_energy_eV_per_atom": -0.706, "structure_is_from": "the Materials Project"}, {"formula": "C3H3O3N3", "space_group": "C2/c", "share_of_atoms": 0.133, "formation_energy_eV_per_atom": -0.711, "structure_is_from": "the Materials Project"}], "energy_above_that_mixture_meV_per_atom": 347}, "measured": ["Measured at 120 K: a = 7.561 Å, b = 7.652 Å, c = 12.677 Å, α = 81.18°, β = 84.37° and γ = 61.17° (Acta Crystallographica C, 2005; COD 2014876). The relaxed volume is 7.7% smaller. In the measured cell, the relaxed fractional coordinates put every atom but H within 0.27 Å of its measured place, and every H within 0.37 Å. A measured place of H is often rough, above all where it was found with X-rays, which hardly see H and put it too near the atom that it is bonded to."], "notes_on_the_results": {"notes": ["DFT reaches this structure both by itself and after a learned potential has taken the relaxation's first steps. No distortion of lower symmetry was looked for, except any that an order of spins or orbitals brings, so the crystal may be unstable against one.", "Its volume ends 8% smaller than in the measured structure from which it began. The calculation leaves out thermal and zero-point expansion.", "The strongest bonds, judged by their lengths, form separate C₁₂H₈O₃N₃Cl and H₂O groups, and the shortest contact between those is H–O at 1.81 Å. Between atoms other than H it is O–O at 2.84 Å.", "No moments survive from a start with parallel spins.", "The band gap is indirect, from the zone-boundary point k = (0.5, 0, 0) to the zone-boundary point k = (0.5, 0.5, 0). The least direct gap lies at the zone-boundary point k = (0.5, 0.5, 0.5). Here k is in the reciprocal axes of the conventional cell."]}, "run_times": {"relaxation_and_ground_state": ["The learned potential PET-MAD, first guess at the structure, which DFT may not use (60 atoms): 58 s on 4 vCPUs (AMD EPYC).", "r²SCAN+rVV10 single point, 2 runs (60 atoms, 18 k-points, spin-polarised): 17 to 31 s each on 16 vCPUs (Intel Xeon).", "r²SCAN+rVV10 relaxation, 5 runs (60 atoms): from 20 s (18 k-points, 7 steps) to 46 s (75 k-points, 2 steps) on 16 vCPUs (Intel Xeon), summing to 2.8 min.", "r²SCAN+rVV10 single point with band energies, 2 runs (60 atoms, 18 k-points): 39 s (bands at 90 k-points) and 39 s (bands at 51 k-points) on 16 vCPUs (Intel Xeon).", "Together these used 83 vCPU-minutes."]}}